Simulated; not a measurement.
{"formula": "Y4Ta2Ge3C3", "space_group": "C2/c", "property": "orbital make-up of the electronic states", "method": {"name": "r²SCAN, with Löwdin's projections of the states", "program": "our DFT code", "known_error": "In our tests on 61 crystals, our DFT code and VASP agreed within 0.05 eV on a centre and 1 point on a share nine times in ten, but another choice of orbitals often changes a share by 10 to 60% of itself, and typically moves a centre by 0.1 eV, or by 0.3 for an early metal's d and 0.7 for a metal's p."}, "notes": ["Our DFT code projects the states on free atoms' orbitals, made orthogonal by Löwdin's method, and our own script averages over energy, so counts and shares are approximate.", "A shell's centre is the mean energy of the middle 80% of its filled states, over all its element's atoms, and its marks are the means around their 10% and 90% points. Its count includes its share of the bonds, so a formally empty shell has one too.", "Energies are from the Fermi level, and states are counted down to −17 eV. A shell may have gaps between its marks, so its centre is a mean and needn't be a level. Weight in a distant band can pull a mark far out, and the centre too.", "Densities of states are of both spins, and are converged to about 5%, except beside narrow peaks and in dips. Those at the Fermi level are averaged over about 0.1 eV, so beside a steep edge they take in its tail.", "The rest of the states lies in shells that aren't named, such as most elements' outer s, or in no orbital, as between the atoms. Most metals' empty p shells aren't projected on, so their neighbours' counts and shares take in part of that weight.", "The d shell of Y is wide enough to take in part of the neighbours' states, so its weight in the filled states and at the Fermi level can be too high.", "These states are calculated without spin–orbit coupling, which would split Ta 5d."], "values": {"filled_shells": {"Y 4d": {"electrons_per_atom": 2.0, "centre_eV": null, "lower_mark_eV": null, "upper_mark_eV": -0.4}, "Ta 5d": {"electrons_per_atom": 3.7, "centre_eV": null, "lower_mark_eV": null, "upper_mark_eV": -0.7}, "Ge 4s": {"electrons_per_atom": 1.4, "centre_eV": -8.77, "lower_mark_eV": -11.6, "upper_mark_eV": -5.1}, "Ge 4p": {"electrons_per_atom": 2.9, "centre_eV": -2.99, "lower_mark_eV": null, "upper_mark_eV": -1.3}, "C 2p": {"electrons_per_atom": 3.3, "centre_eV": -3.15, "lower_mark_eV": -4.6, "upper_mark_eV": -1.9}}, "states_at_the_fermi_level_per_eV_per_atom": 0.32, "mean_states_per_eV_per_atom_in_ranges_from_the_fermi_level": {"−1.5 to 0 eV": 0.25, "−0.3 to 0 eV": 0.38, "0 to 0.3 eV": 0.33, "0 to 1.5 eV": 0.41}, "shares_at_the_fermi_level_percent": {"Y 4d": 46, "Ta 5d": 30, "Ge 4p": 12, "C 2p": 6, "Ge 4s": 1, "the rest": 4}, "states_at_the_fermi_level_per_eV_per_atom_of_its_element": {"Y 4d": 0.44, "Ta 5d": 0.58, "Ge 4s": 0.012, "Ge 4p": 0.15, "C 2p": 0.082}}, "structure": {"cell": {"a": 10.33, "b": 6.011, "c": 14.246, "beta": 104.75}, "sites": [["Y", "8f", 0.1189, 0.0734, 0.103], ["Y", "8f", 0.2087, 0.0898, 0.397], ["Ta", "8f", 0.0626, 0.4115, 0.9243], ["Ge", "4e", 0, 0.8363, 0.25], ["Ge", "8f", 0.1266, 0.46, 0.2471], ["C", "4c", 0.25, 0.25, 0], ["C", "8f", 0.0742, 0.2775, 0.5002]], "relaxed_in": "r²SCAN", "starting_structure": "a calculated one from the Open Quantum Materials Database"}, "ground_state": {"method": "r²SCAN", "program": "our DFT code", "energy_above_hull_meV_per_atom": 97, "magnetic_order": "none"}, "notes_on_the_results": {"notes": ["Part of Y 4d lies far down, among the s bands, which pull its lower mark down to −8.9 eV, and can pull its centre too, which comes out at −2.92 eV, so neither is given as a value.", "Part of Ta 5d lies far down, among the s bands, which pull its lower mark down to −8.4 eV, and can pull its centre too, which comes out at −3.27 eV, so neither is given as a value.", "Part of Ge 4p lies far down, among the s bands, which pull its lower mark down to −6.9 eV, so that isn't given as a value.", "Within 1.5 eV of the Fermi level the density of states, per eV and atom and averaged over about 0.1 eV, is highest (0.53) at +1.45 eV. Within 1.5 eV of the Fermi level it is lowest (0.011) at −1.20 eV."]}, "run_times": {"this_property": ["Our DFT code, r²SCAN single point with density of states (24 atoms, 7×7×7 k-mesh, 13×13×13 k-mesh for the density of states): 11 min on 16 vCPUs (Intel Xeon)."]}}